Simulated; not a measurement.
{"material": "Ge₀.₉₃₇₅Sn₀.₀₆₂₅/Hg₀.₃₇₅Zn₀.₆₂₅S on Ge(110)", "family": "junctions between semiconductors of different families", "design": {"substrate": "Ge", "face": "110", "first": "Ge0.9375Sn0.0625", "second": "Hg0.375Zn0.625S"}, "junction": "Ge₀.₉₃₇₅Sn₀.₀₆₂₅/Hg₀.₃₇₅Zn₀.₆₂₅S on Ge(110)", "substrate": "Ge", "face": "110", "method": "VASP. Each layer is strained to the substrate's lattice and relaxed in r²SCAN+rVV10. Its band edges are HSE06's, plus the shift that spin–orbit coupling gives the valence edge in r²SCAN. A superlattice of the two, relaxed in r²SCAN, lines them up. An alloy's conduction edge is the centre of its lowest unfolded valley. Its valence edge comes from the centre of its cell's three top levels, split again by the standard three-band formula, with its parents' calculated splitting under this strain and the cell's own strength of spin–orbit coupling.", "check_against_measurements": {"summary": "Against 14 measured junctions between families, the barrier for holes missed by 0.38 eV on average and by up to 0.75. Ten have germanium or its tin alloy as one side, six of them from one laboratory, and all ten steps came out too large in size. Only two join a III–V to a II–VI, and both came out about 0.2 eV too small. The other two, with silicon and copper chloride, came out 0.6 eV too small, and silicon-rich layers were left out of these rules after that was seen. Ten were measured on (001), where the offset depends on the interface's make-up, and all were calculated on (110). Barriers for electrons missed by 0.34 on average, their changes were no better than predicting none, and the gaps weren't scored.", "properties": {"barrier for holes": {"bar": "missed, with values 0.38 eV off on average against a bar of 0.34, though its error in a change is 0.17 where predicting no change has 0.49", "least_change_taken_as_resolved": "0.65 eV"}}, "failed": {"barrier for electrons": "an error in a change of 0.34 eV, against a bar of 0.17 and 0.33 for predicting no change"}}, "limits": "The atoms are at rest and the interfaces abrupt. Each layer is taken as coherent and uniform, whether or not it could be grown so. This method's gaps are mostly too small, by up to about 0.3 eV in cubic III–V compounds, 0.5 in cubic II–VI ones and 0.9 in ZnO, so it can close a narrow gap that is really open. Real interfaces between families mix and dope each other, which is left out. Against the centre of the top levels in cells of 256 atoms, in r²SCAN without spin–orbit coupling, an alloy's valence edge was mostly within 0.04 eV, but up to 0.12 too low in alloys of very unlike anions, whose highest, partly localised level lay up to 0.18 above it. The small cell also mixes the valleys, so the conduction edge can lie 0.3 eV above the cell's lowest level, and is then uncertain by about 0.1.", "definition": "A barrier is the step in energy that a carrier meets in passing from the first layer into the second, as the mean of the superlattice's two interfaces. For electrons it is the second layer's conduction edge less the first's, and for holes the first layer's valence edge less the second's.", "barriers_eV": {"HSE06": {"electrons": -0.346, "holes": 1.567}, "HSE06 with spin–orbit coupling": {"electrons": -0.346, "holes": 1.662}}, "alignment_as_calculated": "of type II, with electrons in the second layer and holes in the first, whose edges lie 0.14 eV apart (within the method's error of touching), though its smaller barrier is near enough to zero for the method's error to change the type", "first_layer": {"material": "Ge0.9375Sn0.0625", "cell": "one special quasirandom structure of 32 atoms", "unstrained_a_by_Vegards_law_A": 5.705, "mean_strain_in_plane_percent": -0.96, "strain_along_growth_axis_percent": 0.59, "mean_tensile_stress_in_plane_GPa": -1.8, "mean_bond_lengths_A": {"Ge–Ge": 2.445, "Ge–Sn": 2.568}, "band_gap_eV": {"HSE06": 0.585, "HSE06 with spin–orbit coupling": 0.482}, "HSE06_valleys_above_conduction_edge_eV": {"L": [0.16, 0.18, 0.0, 0.01], "Γ": [0.06], "Δ": [0.37, 0.37, 0.25], "X": [0.48, 0.53, 0.34]}, "splitting_of_top_two_valence_bands_from_its_parents_under_this_strain_eV": 0.075, "small_cells_own_highest_level_above_the_valence_edge_eV": 0.0, "structure_before_relaxing": {"cell_A": [[7.99, 0.0, 0.0], [0.0, 11.3, 0.0], [0.0, 0.0, 8.115]], "symbols": ["Ge", "Ge", "Ge", "Ge", "Ge", "Ge", "Ge", "Ge", "Ge", "Ge", "Ge", "Ge", "Ge", "Sn", "Ge", "Ge", "Ge", "Ge", "Ge", "Ge", "Ge", "Ge", "Ge", "Ge", "Ge", "Ge", "Ge", "Ge", "Ge", "Ge", "Ge", "Sn"], "positions_A": [[0.0, 0.0, 1.014], [0.0, 1.412, 3.043], [1.998, 2.825, 3.043], [1.998, 4.238, 1.014], [0.0, 0.0, 5.072], [0.0, 1.412, 7.101], [1.998, 2.825, 7.101], [1.998, 4.238, 5.072], [0.0, 5.65, 1.014], [0.0, 7.062, 3.043], [1.998, 8.475, 3.043], [1.998, 9.888, 1.014], [0.0, 5.65, 5.072], [0.0, 7.062, 7.101], [1.998, 8.475, 7.101], [1.998, 9.888, 5.072], [3.995, 0.0, 1.014], [3.995, 1.412, 3.043], [5.993, 2.825, 3.043], [5.993, 4.238, 1.014], [3.995, 0.0, 5.072], [3.995, 1.412, 7.101], [5.993, 2.825, 7.101], [5.993, 4.238, 5.072], [3.995, 5.65, 1.014], [3.995, 7.062, 3.043], [5.993, 8.475, 3.043], [5.993, 9.888, 1.014], [3.995, 5.65, 5.072], [3.995, 7.062, 7.101], [5.993, 8.475, 7.101], [5.993, 9.888, 5.072]]}, "structure_after_relaxing": {"cell_A": [[7.99, 0.0, 0.0], [0.0, 11.3, 0.0], [0.0, 0.0, 8.116]], "symbols": ["Ge", "Ge", "Ge", "Ge", "Ge", "Ge", "Ge", "Ge", "Ge", "Ge", "Ge", "Ge", "Ge", "Sn", "Ge", "Ge", "Ge", "Ge", "Ge", "Ge", "Ge", "Ge", "Ge", "Ge", "Ge", "Ge", "Ge", "Ge", "Ge", "Ge", "Ge", "Sn"], "positions_A": [[0.003, 0.005, 1.016], [0.017, 1.429, 3.03], [2.015, 2.831, 3.028], [2.011, 4.206, 1.03], [0.086, 0.081, 5.074], [0.017, 1.43, 7.116], [1.997, 2.853, 7.116], [2.012, 4.211, 5.055], [0.013, 5.556, 1.098], [0.019, 7.027, 3.023], [2.002, 8.481, 3.04], [2.014, 9.906, 1.027], [-0.002, 5.581, 4.983], [0.014, 7.033, 7.113], [2.08, 8.563, 7.098], [2.018, 9.915, 5.055], [3.994, 0.028, 1.034], [3.98, 1.429, 3.031], [5.977, 2.808, 3.043], [5.975, 4.207, 1.03], [3.916, 0.106, 5.06], [3.98, 1.433, 7.118], [5.994, 2.831, 7.1], [5.976, 4.209, 5.055], [3.975, 5.634, 1.015], [3.981, 7.033, 3.026], [5.995, 8.399, 2.957], [5.977, 9.901, 1.037], [3.994, 5.658, 5.071], [3.972, 7.04, 7.118], [5.901, 8.482, 7.197], [5.981, 9.896, 5.058]]}}, "second_layer": {"material": "Hg0.375Zn0.625S", "cell": "one special quasirandom structure of 32 atoms", "unstrained_a_by_Vegards_law_A": 5.573, "mean_strain_in_plane_percent": 1.38, "strain_along_growth_axis_percent": -1.67, "mean_tensile_stress_in_plane_GPa": 1.6, "mean_bond_lengths_A": {"Hg–S": 2.551, "Zn–S": 2.354}, "band_gap_eV": {"HSE06": 1.806, "HSE06 with spin–orbit coupling": 1.799}, "HSE06_valleys_above_conduction_edge_eV": {"Γ": [0.0], "L": [1.43, 1.43, 1.66, 1.62], "X": [2.26, 2.26, 2.2], "Δ": [2.34, 2.34, 2.29]}, "splitting_of_top_two_valence_bands_from_its_parents_under_this_strain_eV": 0.092, "small_cells_own_highest_level_above_the_valence_edge_eV": 0.083, "structure_before_relaxing": {"cell_A": [[7.99, 0.0, 0.0], [0.0, 11.3, 0.0], [0.0, 0.0, 7.817]], "symbols": ["Hg", "S", "Hg", "S", "Zn", "S", "Hg", "S", "Hg", "S", "Zn", "S", "Hg", "S", "Zn", "S", "Zn", "S", "Zn", "S", "Zn", "S", "Zn", "S", "Hg", "S", "Zn", "S", "Zn", "S", "Zn", "S"], "positions_A": [[0.0, 0.0, 0.977], [0.0, 1.412, 2.931], [1.998, 2.825, 2.931], [1.998, 4.238, 0.977], [0.0, 0.0, 4.885], [0.0, 1.412, 6.84], [1.998, 2.825, 6.84], [1.998, 4.238, 4.885], [0.0, 5.65, 0.977], [0.0, 7.062, 2.931], [1.998, 8.475, 2.931], [1.998, 9.888, 0.977], [0.0, 5.65, 4.885], [0.0, 7.062, 6.84], [1.998, 8.475, 6.84], [1.998, 9.888, 4.885], [3.995, 0.0, 0.977], [3.995, 1.412, 2.931], [5.993, 2.825, 2.931], [5.993, 4.238, 0.977], [3.995, 0.0, 4.885], [3.995, 1.412, 6.84], [5.993, 2.825, 6.84], [5.993, 4.238, 4.885], [3.995, 5.65, 0.977], [3.995, 7.062, 2.931], [5.993, 8.475, 2.931], [5.993, 9.888, 0.977], [3.995, 5.65, 4.885], [3.995, 7.062, 6.84], [5.993, 8.475, 6.84], [5.993, 9.888, 4.885]]}, "structure_after_relaxing": {"cell_A": [[7.99, 0.0, 0.0], [0.0, 11.3, 0.0], [0.0, 0.0, 7.75]], "symbols": ["Hg", "S", "Hg", "S", "Zn", "S", "Hg", "S", "Hg", "S", "Zn", "S", "Hg", "S", "Zn", "S", "Zn", "S", "Zn", "S", "Zn", "S", "Zn", "S", "Hg", "S", "Zn", "S", "Zn", "S", "Zn", "S"], "positions_A": [[-0.013, -0.116, 0.969], [-0.126, 1.391, 3.035], [2.06, 2.683, 2.956], [1.988, 4.256, 0.969], [-0.035, -0.074, 4.844], [-0.126, 1.391, 6.652], [2.06, 2.683, 6.731], [2.121, 4.412, 4.844], [-0.088, 5.702, 0.969], [-0.003, 7.356, 2.917], [2.034, 8.544, 2.95], [2.148, 9.826, 0.969], [-0.097, 5.645, 4.844], [-0.003, 7.356, 6.77], [2.034, 8.544, 6.737], [1.998, 9.973, 4.844], [4.04, -0.083, 0.969], [4.137, 1.237, 2.91], [5.954, 2.746, 2.94], [5.97, 4.02, 0.969], [4.032, -0.097, 4.844], [4.137, 1.237, 6.777], [5.954, 2.746, 6.747], [5.821, 4.163, 4.844], [4.039, 5.744, 0.969], [4.015, 7.222, 3.043], [5.968, 8.536, 2.949], [5.858, 9.767, 0.969], [4.023, 5.725, 4.844], [4.015, 7.222, 6.644], [5.968, 8.536, 6.738], [5.999, 9.91, 4.844]]}}, "superlattice_before_relaxing": {"cell_A": [[7.99, 0.0, 0.0], [0.0, 11.3, 0.0], [0.0, 0.0, 31.731]], "symbols": ["Ge", "Ge", "Ge", "Ge", "Ge", "Ge", "Ge", "Ge", "Ge", "Ge", "Ge", "Ge", "Ge", "Sn", "Ge", "Ge", "Ge", "Ge", "Ge", "Ge", "Ge", "Ge", "Ge", "Ge", "Ge", "Ge", "Ge", "Ge", "Ge", "Ge", "Ge", "Sn", "Ge", "Ge", "Ge", "Ge", "Ge", "Ge", "Ge", "Ge", "Ge", "Ge", "Ge", "Ge", "Ge", "Sn", "Ge", "Ge", "Ge", "Ge", "Ge", "Ge", "Ge", "Ge", "Ge", "Ge", "Ge", "Ge", "Ge", "Ge", "Ge", "Ge", "Ge", "Sn", "Hg", "S", "Hg", "S", "Zn", "S", "Hg", "S", "Hg", "S", "Zn", "S", "Hg", "S", "Zn", "S", "Zn", "S", "Zn", "S", "Zn", "S", "Zn", "S", "Hg", "S", "Zn", "S", "Zn", "S", "Zn", "S", "Hg", "S", "Hg", "S", "Zn", "S", "Hg", "S", "Hg", "S", "Zn", "S", "Hg", "S", "Zn", "S", "Zn", "S", "Zn", "S", "Zn", "S", "Zn", "S", "Hg", "S", "Zn", "S", "Zn", "S", "Zn", "S"], "positions_A": [[0.003, 0.005, 1.016], [0.017, 1.429, 3.03], [2.015, 2.831, 3.028], [2.011, 4.206, 1.03], [0.086, 0.081, 5.074], [0.017, 1.43, 7.116], [1.997, 2.853, 7.116], [2.012, 4.211, 5.055], [0.013, 5.556, 1.098], [0.019, 7.027, 3.023], [2.002, 8.481, 3.04], [2.014, 9.906, 1.027], [7.989, 5.581, 4.983], [0.014, 7.033, 7.113], [2.08, 8.563, 7.098], [2.018, 9.915, 5.055], [3.994, 0.028, 1.034], [3.98, 1.429, 3.031], [5.977, 2.808, 3.043], [5.975, 4.207, 1.03], [3.916, 0.106, 5.06], [3.98, 1.433, 7.118], [5.994, 2.831, 7.1], [5.976, 4.209, 5.055], [3.975, 5.634, 1.015], [3.981, 7.033, 3.026], [5.995, 8.399, 2.957], [5.977, 9.901, 1.037], [3.994, 5.658, 5.071], [3.972, 7.04, 7.118], [5.901, 8.482, 7.197], [5.981, 9.896, 5.058], [0.003, 0.005, 9.131], [0.017, 1.429, 11.146], [2.015, 2.831, 11.144], [2.011, 4.206, 9.146], [0.086, 0.081, 13.189], [0.017, 1.43, 15.232], [1.997, 2.853, 15.232], [2.012, 4.211, 13.171], [0.013, 5.556, 9.214], [0.019, 7.027, 11.139], [2.002, 8.481, 11.156], [2.014, 9.906, 9.143], [7.989, 5.581, 13.099], [0.014, 7.033, 15.229], [2.08, 8.563, 15.214], [2.018, 9.915, 13.171], [3.994, 0.028, 9.15], [3.98, 1.429, 11.147], [5.977, 2.808, 11.159], [5.975, 4.207, 9.146], [3.916, 0.106, 13.176], [3.98, 1.433, 15.234], [5.994, 2.831, 15.216], [5.976, 4.209, 13.171], [3.975, 5.634, 9.131], [3.981, 7.033, 11.142], [5.995, 8.399, 11.073], [5.977, 9.901, 9.153], [3.994, 5.658, 13.187], [3.972, 7.04, 15.234], [5.901, 8.482, 15.313], [5.981, 9.896, 13.174], [7.977, 11.184, 17.2], [7.865, 1.391, 19.267], [2.06, 2.683, 19.188], [1.988, 4.256, 17.201], [7.956, 11.226, 21.075], [7.865, 1.391, 22.884], [2.06, 2.683, 22.962], [2.121, 4.412, 21.075], [7.902, 5.702, 17.2], [7.987, 7.356, 19.149], [2.034, 8.544, 19.182], [2.148, 9.826, 17.201], [7.893, 5.645, 21.075], [7.987, 7.356, 23.002], [2.034, 8.544, 22.969], [1.998, 9.973, 21.075], [4.04, 11.217, 17.201], [4.137, 1.237, 19.142], [5.954, 2.746, 19.172], [5.97, 4.02, 17.2], [4.032, 11.203, 21.076], [4.137, 1.237, 23.009], [5.954, 2.746, 22.979], [5.821, 4.163, 21.075], [4.039, 5.744, 17.2], [4.015, 7.222, 19.275], [5.968, 8.536, 19.181], [5.858, 9.767, 17.201], [4.023, 5.725, 21.075], [4.015, 7.222, 22.876], [5.968, 8.536, 22.97], [5.999, 9.91, 21.075], [7.977, 11.184, 24.95], [7.865, 1.391, 27.017], [2.06, 2.683, 26.938], [1.988, 4.256, 24.95], [7.956, 11.226, 28.825], [7.865, 1.391, 30.633], [2.06, 2.683, 30.712], [2.121, 4.412, 28.825], [7.902, 5.702, 24.95], [7.987, 7.356, 26.898], [2.034, 8.544, 26.931], [2.148, 9.826, 24.95], [7.893, 5.645, 28.825], [7.987, 7.356, 30.752], [2.034, 8.544, 30.719], [1.998, 9.973, 28.825], [4.04, 11.217, 24.951], [4.137, 1.237, 26.892], [5.954, 2.746, 26.922], [5.97, 4.02, 24.95], [4.032, 11.203, 28.825], [4.137, 1.237, 30.759], [5.954, 2.746, 30.728], [5.821, 4.163, 28.825], [4.039, 5.744, 24.95], [4.015, 7.222, 27.024], [5.968, 8.536, 26.93], [5.858, 9.767, 24.95], [4.023, 5.725, 28.825], [4.015, 7.222, 30.626], [5.968, 8.536, 30.72], [5.999, 9.91, 28.825]]}, "superlattice_after_relaxing": {"cell_A": [[7.99, 0.0, 0.0], [0.0, 11.3, 0.0], [0.0, 0.0, 31.731]], "symbols": ["Ge", "Ge", "Ge", "Ge", "Ge", "Ge", "Ge", "Ge", "Ge", "Ge", "Ge", "Ge", "Ge", "Sn", "Ge", "Ge", "Ge", "Ge", "Ge", "Ge", "Ge", "Ge", "Ge", "Ge", "Ge", "Ge", "Ge", "Ge", "Ge", "Ge", "Ge", "Sn", "Ge", "Ge", "Ge", "Ge", "Ge", "Ge", "Ge", "Ge", "Ge", "Ge", "Ge", "Ge", "Ge", "Sn", "Ge", "Ge", "Ge", "Ge", "Ge", "Ge", "Ge", "Ge", "Ge", "Ge", "Ge", "Ge", "Ge", "Ge", "Ge", "Ge", "Ge", "Sn", "Hg", "S", "Hg", "S", "Zn", "S", "Hg", "S", "Hg", "S", "Zn", "S", "Hg", "S", "Zn", "S", "Zn", "S", "Zn", "S", "Zn", "S", "Zn", "S", "Hg", "S", "Zn", "S", "Zn", "S", "Zn", "S", "Hg", "S", "Hg", "S", "Zn", "S", "Hg", "S", "Hg", "S", "Zn", "S", "Hg", "S", "Zn", "S", "Zn", "S", "Zn", "S", "Zn", "S", "Zn", "S", "Hg", "S", "Zn", "S", "Zn", "S", "Zn", "S"], "positions_A": [[-0.02, 0.052, 1.06], [0.015, 1.66, 2.955], [2.009, 3.077, 3.05], [1.987, 4.495, 1.096], [0.096, 0.311, 5.004], [0.024, 1.656, 7.048], [2.003, 3.074, 7.129], [2.021, 4.42, 5.083], [-0.051, 5.805, 1.033], [0.012, 7.27, 2.981], [2.006, 8.709, 3.032], [2.0, 9.957, 0.931], [7.996, 5.78, 4.913], [0.015, 7.269, 7.027], [2.086, 8.797, 7.079], [2.029, 10.144, 5.035], [4.014, 0.041, 1.052], [3.988, 1.669, 2.915], [5.99, 3.064, 2.996], [6.005, 4.292, 0.873], [3.912, 0.359, 4.977], [3.983, 1.656, 7.062], [5.999, 3.05, 7.083], [5.977, 4.419, 5.036], [4.046, 5.772, 1.038], [3.994, 7.267, 2.994], [5.996, 8.634, 2.982], [5.991, 9.921, 0.937], [3.998, 5.869, 5.022], [3.979, 7.275, 7.051], [5.902, 8.72, 7.189], [5.977, 10.149, 5.059], [0.009, 0.234, 9.051], [0.024, 1.673, 11.038], [2.02, 3.074, 11.134], [2.017, 4.447, 9.136], [0.097, 0.315, 13.044], [0.034, 1.661, 15.045], [2.073, 2.962, 15.158], [2.032, 4.455, 13.17], [0.016, 5.793, 9.132], [0.022, 7.242, 11.068], [2.004, 8.696, 11.146], [2.018, 10.133, 9.132], [7.995, 5.81, 13.031], [0.019, 7.22, 15.177], [2.091, 8.73, 15.183], [2.029, 10.159, 13.157], [4.0, 0.254, 9.096], [3.983, 1.667, 11.085], [5.982, 3.045, 11.158], [5.981, 4.438, 9.127], [3.913, 0.36, 13.115], [3.972, 1.436, 15.297], [5.931, 2.902, 15.179], [5.971, 4.443, 13.202], [3.985, 5.864, 9.05], [3.992, 7.268, 11.042], [6.006, 8.628, 11.081], [5.987, 10.131, 9.152], [4.005, 5.899, 13.06], [3.991, 7.25, 15.084], [5.91, 8.663, 15.28], [5.981, 10.162, 13.176], [7.982, 11.376, 16.957], [7.833, 1.117, 19.354], [2.018, 2.358, 19.208], [2.036, 3.972, 17.206], [7.948, 10.968, 21.155], [7.862, 1.154, 22.951], [2.044, 2.484, 22.93], [2.114, 4.178, 21.027], [7.912, 5.506, 17.147], [7.989, 7.135, 19.218], [2.033, 8.297, 19.238], [2.132, 9.738, 17.281], [7.89, 5.421, 21.122], [7.988, 7.112, 23.067], [2.033, 8.303, 22.998], [1.999, 9.738, 21.122], [4.017, 11.187, 17.196], [4.135, 1.0, 19.258], [5.949, 2.473, 19.266], [5.924, 3.839, 17.326], [4.029, 10.958, 21.167], [4.12, 1.019, 23.069], [5.949, 2.51, 23.007], [5.817, 3.942, 21.12], [4.013, 5.713, 17.032], [4.009, 6.993, 19.317], [5.965, 8.291, 19.237], [5.877, 9.718, 17.315], [4.018, 5.503, 21.106], [4.006, 6.968, 22.938], [5.964, 8.279, 23.011], [5.988, 9.665, 21.135], [7.974, 10.966, 25.029], [7.86, 1.155, 27.116], [2.063, 2.433, 26.956], [1.976, 4.005, 24.967], [7.956, 10.982, 28.918], [7.878, 1.191, 30.747], [2.019, 2.769, 31.051], [2.143, 4.162, 28.82], [7.899, 5.466, 25.016], [7.985, 7.129, 26.964], [2.031, 8.312, 26.944], [2.14, 9.592, 24.977], [7.929, 5.354, 28.827], [7.986, 7.079, 30.826], [2.021, 8.423, 30.799], [1.997, 9.732, 28.83], [4.032, 10.976, 24.988], [4.136, 0.989, 26.93], [5.946, 2.498, 26.922], [5.964, 3.787, 24.975], [4.028, 10.968, 28.868], [4.099, 1.154, 30.724], [5.964, 2.666, 30.775], [5.822, 3.946, 28.781], [4.015, 5.5, 25.026], [4.014, 7.003, 27.096], [5.967, 8.306, 26.941], [5.857, 9.536, 24.976], [4.02, 5.485, 28.868], [4.009, 6.987, 30.755], [5.974, 8.415, 30.799], [5.995, 9.669, 28.833]]}, "run_times": ["r²SCAN+rVV10 relaxation of a strained layer in VASP, 2 runs (32 atoms): 1,454 to 2,779 s each on 16 vCPUs (AMD EPYC, Intel Xeon).", "r²SCAN and HSE06 levels of a strained layer in VASP, 2 runs (32 atoms): 1,526 to 3,406 s each on 16 vCPUs (Intel Xeon).", "r²SCAN levels of a strained layer, without and with spin–orbit coupling, in VASP, 2 runs (32 atoms): 766 to 785 s each on 16 vCPUs (AMD EPYC, Intel Xeon).", "r²SCAN relaxation of the superlattice in VASP (128 atoms): 4,656 s on 60 vCPUs (AMD EPYC)."]}